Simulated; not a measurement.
{"material": "amorphous Si₆₄B₃₆ oxynitride with 64% N", "nominal_atomic_percent": {"B": 15.13, "N": 37.1, "O": 20.87, "Si": 26.9}, "how_its_cells_were_made": "The learned potential PET-MAD-S 1.6 cooled 6 melts of about 100 atoms (starting temperature 3900 to 4300 K) at 110 to 120 K/ps, with its pressure corrected to DFT's, to 45% of their starting temperature, and then to 300 K in a few ps. VASP, in r²SCAN+rVV10 without spin, then relaxed each glass's atoms and volume at 0 K. Springs kept the hot anions from pairing. So fast a quench leaves more disorder than a real glass has, and the composition may really crystallise or unmix.", "caution": "Some of these results are doubtful; see the notes after them.", "cells": 6, "density": {"method": "The volume that VASP's r²SCAN+rVV10 gave after the learned potential's quench.", "known_error": "It was 4% from the measured density (root mean square) in 45 oxide glasses and dense films.", "g_per_cm3": 2.56}, "thermal_conductivity": {"method": "Calculated by the harmonic theory of Allen and Feldman, in r²SCAN+rVV10 without spin, by our plane-wave PAW DFT code. That relaxed each cell's atoms again at its volume, to 0.003 eV/Å, and found its force constants by perturbation theory, at 500 eV and Γ. They were interpolated to 4×4×4 wavevectors, with the long-ranged forces of the Born charges. A mode's diffusivity sums its couplings to the others by the heat flux, and we gave that sum's delta function a Gaussian's standard deviation of 1.9 to 2 meV, which is four spacings of the lower half of the modes. The modes have Bose–Einstein statistics, and the structure is frozen at every temperature. Anharmonicity, the long free paths of sound waves, any electrons' heat and a film's interfaces are left out.", "known_error": "It usually reads low, and it failed its check on films. For about 55 bulk oxide glasses at room temperature, it gave a median 0.8 of the measured value, and 0.65 to 1.1 for eight in ten. About a quarter of those were measured as diffusivities, which we multiplied by our own heat capacities. For 19 oxide and nitride films the median was 0.8 too, but that range was 0.5 to 1.6, and it predicted the changes between one laboratory's films no better than assuming none. In–Zn and In–Ga–Zn oxides read 0.45 to 0.75, and no oxide of Hf or Zr could be checked. Other temperatures are nearly unchecked, and the cold values can be much lower still, as Si₃N₄'s was at 100 K.", "numerical_tests": "In tests on three to fourteen oxide cells each, other k-points, a higher cutoff or HSE06 moved the value at 300 K by under 2%. Twice the atoms moved Al₂O₃'s by 2%, and SiO₂'s by −1 ± 8%. VASP's force constants, with our own sum, agreed within 3% in two cells.", "cautions": ["Some of these results are doubtful; see the notes after them."], "at_300_k_w_per_m_k": 1.06, "its_standard_error_over_the_cells": 0.02, "by_cell_at_300_k_w_per_m_k": {"1": 1.09, "2": 1.14, "3": 1.06, "4": 1.02, "5": 1.09, "6": 0.982}, "thermal_diffusivity_at_300_k_mm2_per_s": 0.563, "by_temperature_w_per_m_k": {"100 K": 0.405, "150 K": 0.635, "200 K": 0.815, "250 K": 0.954, "300 K": 1.06, "400 K": 1.22, "500 K": 1.31, "600 K": 1.38}, "notes_on_the_results": {"cautions": ["In cells 1 and 3, halving or doubling the Gaussian changes the value at 100 K by 11%."]}}, "minimum_thermal_conductivity": {"method": "Cahill and Pohl's formula, for comparison, with the speeds of sound from Voigt's averages of VASP's r²SCAN+rVV10 elastic constants. For those a learned potential proposed how the ions follow a strain.", "known_error": "For about 75 oxides and nitrides, the value at 300 K was a median 1.0 times the measured one, and 0.7 to 1.6 for eight in ten. Such cells' Young's moduli average about a fifth under the measured ones, so the speeds are probably a tenth low.", "longitudinal_and_transverse_speeds_km_per_s": [8.61, 4.87], "at_300_k_w_per_m_k": 1.5, "at_high_temperature_w_per_m_k": 2.0}, "thermodynamics": {"method": "Our harmonic sums over the same r²SCAN+rVV10 modes of our DFT code, at constant volume.", "known_error": "They weren't checked against measurements. They leave out anharmonicity, expansion, the glass transition and the configurational entropy.", "heat_capacity_j_per_g_k": {"100 K": 0.195, "150 K": 0.35, "200 K": 0.495, "250 K": 0.625, "300 K": 0.738, "400 K": 0.916, "500 K": 1.04, "600 K": 1.13}, "vibrational_entropy_at_300_k_j_per_k_and_mole_of_atoms": 10.2, "zero_point_energy_mev_per_atom": 120.0}, "vibrations": {"method": "Our sums over the same harmonic r²SCAN+rVV10 modes and Allen–Feldman diffusivities of our DFT code, with the cells pooled. A participation ratio is 1 where all atoms share a mode's energy equally.", "known_error": "They weren't checked against measurements. In four cells of various glasses, VASP's wavenumbers agreed within about 5 cm⁻¹ (root mean square). So small a cell describes the lowest band poorly, and overstates a localised mode's participation ratio.", "columns": ["per cent of the modes", "their mean diffusivity in mm²/s", "per cent of the conductivity at 300 K", "their mean participation ratio at Γ", "per cent of the infrared intensity at Γ, by the Born charges of every cell"], "by_wavenumber_per_cm": {"0 to 100": [1.8, 1.481, 8.9, 0.26, 0.0], "100 to 200": [8.0, 0.832, 21.5, 0.44, 0.2], "200 to 300": [10.4, 0.679, 21.3, 0.45, 0.7], "300 to 400": [11.3, 0.588, 17.9, 0.47, 2.2], "400 to 500": [10.6, 0.479, 11.9, 0.45, 4.3], "500 to 600": [7.7, 0.412, 6.3, 0.43, 3.6], "600 to 700": [8.7, 0.355, 4.9, 0.35, 4.3], "700 to 800": [7.7, 0.288, 2.8, 0.34, 8.0], "800 to 900": [7.6, 0.221, 1.7, 0.26, 13.7], "900 to 1000": [6.9, 0.204, 1.1, 0.21, 17.1], "1000 to 1100": [6.6, 0.214, 0.8, 0.19, 14.1], "1100 to 1200": [4.6, 0.209, 0.4, 0.15, 10.0], "1200 to 1300": [3.7, 0.233, 0.3, 0.13, 8.8], "1300 to 1400": [2.4, 0.217, 0.1, 0.09, 6.6], "1400 to 1500": [1.2, 0.117, 0.0, 0.05, 3.5], "1500 to 1600": [0.3, 0.032, 0.0, 0.03, 0.8], "1800 to 1900": [0.1, 0.047, 0.0, 0.02, 0.7], "1900 to 2000": [0.2, 0.044, 0.0, 0.02, 1.1], "2000 to 2100": [0.1, 0.017, 0.0, 0.02, 0.3]}}, "dielectric_response": {"method": "Perturbation theory in r²SCAN+rVV10 by our DFT code, on a shifted 2×2×2 mesh, with the ions' part from the harmonic modes at Γ. One soft mode can dominate that part in a cell, so these are medians over every cell.", "known_error": "These weren't themselves checked against measurements. In 356 oxide cells both constants were a median 2% above those of a method in VASP, whose static constant erred by about 25% against measured oxides. That one was 1.6 to 1.8 times too high for five of nine films with much La or Zr, and only 0.4 to 0.6 of the four highest measured constants, those of Nb₂O₅, SrTa₂O₆, LaLuO₃ and a bismuth borate.", "electronic_dielectric_constant": 3.22, "static_dielectric_constant": 6.02, "mean_born_charges_e": {"B": 2.06, "N": -2.17, "O": -1.82, "Si": 3.26}}, "notes_on_the_results": {"caution": ["In these cells, as last relaxed in r²SCAN+rVV10 by our DFT code, boron has only two neighbours within 2 Å at 6 of 91 sites. The learned potential's fast quench often leaves such atoms, which a real glass needn't have. In r²SCAN+rVV10, cells with them typically have a harmonic mode at 1,800 to 2,100 cm⁻¹, which cells without them lack."]}, "run_times": ["r²SCAN+rVV10 relaxation, perturbation theory with a field and Allen–Feldman sums in our DFT code, 6 runs (100 to 102 atoms): 275 to 687 s each on 16 vCPUs (AMD EPYC, Intel Xeon)."]}